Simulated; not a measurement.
{"fragment": "Ir(MeCp)", "formula": "IrC6H7", "abbreviations": {"MeCp": "methylcyclopentadienyl, C6H7"}, "face": "Ir(100)", "about": "Part of a network of reactions for the thermal atomic layer deposition of Ir on itself. The slab was cut from the crystal at rev-vdW-DF2's lattice (a = 3.859 Å), and is 7.7 Å thick, with its lowest 60% of atoms held. In rev-vdW-DF2 its surface energy is 22% above that of the lowest face that was tried, (111). In rev-vdW-DF2's tests of this slab with Cl, CO and an adatom, a finer k-mesh than the energies' moved an energy of adsorption by up to 0.009 eV (0.5%), a wider cell (where the site was the same) by 0.02 eV (0.9%), and more held layers by 0.06 eV (3.3%), where the percentages are of those energies' mean size. This face is as it was cut. A real clean Ir(100) takes on a denser, nearly hexagonal top layer, which many adsorbates undo, and which wasn't calculated.", "method": "Plane-wave PAW DFT. rev-vdW-DF2 made the structures and vibrations, from starts that learned potentials proposed, and r²SCAN+rVV10, optB88-vdW and RPBE are single points on those structures. optB88-vdW is close kin to rev-vdW-DF2, so their agreement shows little, and RPBE has no dispersion, so it binds large fragments too weakly. A star marks what is adsorbed. Each fragment is alone in its cell on a clean face, where a film that grows is crowded and rough. Energies are electronic, with no zero-point energy unless they say so. The slab is Ir80, with its lowest 48 atoms held, in a cell of 1.19 nm² by 25 Å, with a dipole correction. Its k-mesh is 2×2 shifted for structures and 3×3 shifted for energies, which are extrapolated from a Gaussian smearing of 0.2 eV. Each energy had a search for lower electronic states. rev-vdW-DF2's also tested for a magnet, and the other methods have spin only where it found one. Free molecules and solids were relaxed in rev-vdW-DF2 too, in cells and meshes of their own, and each method has one cutoff for them and the slab. Atoms count as bonded within 1.22 times the sum of their covalent radii plus 0.1 Å, and hollows of different stacking aren't told apart. Wavenumbers are with the slab held still, so by the reduced mass the stretch of a bond to one of its atoms is too low, by up to about half where that atom is much the lighter.", "search": "The learned potential PET-MAD relaxed 112 starts, which were made by docking it at random sites. It then tried 96 changes to the lowest. Another learned potential relaxed 144 more starts. DFT relaxed 4 of the proposed structures.", "known_errors": ["Against 9 binding energies of H, O and small molecules on Ru, Rh and Ir, derived from measurements, the mean absolute error was 0.33 eV (29% of the mean size) in rev-vdW-DF2, 0.49 (43%) in r²SCAN+rVV10, 0.33 (29%) in optB88-vdW and 0.29 (25%) in RPBE. In rev-vdW-DF2, all of them were too strong. RPBE's error is mostly that of NH₃ and two alkanes, which it binds too weakly or not at all. In rev-vdW-DF2, 7 differences between them of over 0.2 eV (0.61 on average) were 25% off, and 100% had the right sign. So rev-vdW-DF2 missed our pass mark (0.2 eV and 25%, with differences under 50% off and 85% right in sign). Trends between faces are barely tested. No measured case had a halogen, a precursor or a large ligand, or was on Mo or a compound.", "In all 26 whole reactions that were checked against tabulated enthalpies (of metal halides, carbonyls and RuO₄), all four methods put the way from the gaseous precursor to the film too far uphill, by a mean 1.6 to 1.9 eV a molecule (47% to 57% of the mean size). Their spread doesn't show this error, and how it's shared among the steps is unknown.", "A random 75 early fragments were searched again, about three times as hard and from another seed. In rev-vdW-DF2 that found a state over 0.1 eV lower (3% of a mean formation energy) in 6 of them, by at most 0.8 eV. The larger ones among them had had about 50 to 65 starts on PET-MAD, where later ones have 112."], "first_starts_that_became_something_else_on_PET-MAD": {"Ir(cyclo[C(CH3)CCHCHCH])* + H*": 1}, "formation_energy_eV": {"reaction": "Ir(solid) + 6 CH4(g) → Ir(MeCp)* + 8.5 H2(g)", "rev-vdW-DF2": 4.22, "r²SCAN+rVV10": 4.69, "optB88-vdW": 4.19, "RPBE": 5.71, "range": "1.52 eV, 32% of their mean size (0.50 eV without RPBE)", "signs": "agree"}, "in_rev-vdW-DF2": {"bonded": "Ir to 4 Ir", "bonds_to_the_slab_Å": {"Ir1–Ir(s)": [2.6, 2.61, 2.62, 2.63]}, "own_bonds_Å": {"Ir1–C6": 2.22, "C2–C6": 1.49, "Ir1–C7": 2.23, "C6–C7": 1.44, "Ir1–C9": 2.25, "C7–C9": 1.43, "Ir1–C11": 2.24, "C9–C11": 1.43, "Ir1–C13": 2.2, "C6–C13": 1.45, "C11–C13": 1.44}, "bader_charge_e": 0.3, "bader_charges_e": {"Ir1": 0.23, "C2": 0.04, "C6": -0.06, "C7": -0.09, "C9": -0.08, "C11": -0.08, "C13": -0.09}, "work_function_eV": {"clean": 5.81, "with_it": 4.57}, "d_band_centre_of_the_bonded_atoms_when_clean_eV": -2.02, "largest_move_of_a_slab_atom_Å": 0.05, "wavenumbers_cm-1": "35 56 59 90 96 126 169 189 290 316 356 362 555 570 609 807 813 824 856 889 895 960 1014 1014 1029 1045 1215 1216 1308 1353 1370 1374 1424 1431 1447 2930 2993 3015 3138 3141 3148 3157", "poses_and_their_eV_above_it_on_the_structures_mesh": [["Ir to 4 Ir", 0.0], ["Ir to 4 Ir; C to 1 Ir (×4)", 0.42]], "structure_Å": "Ir1 0.00 0.00 1.80; C2 -2.71 0.23 3.70; H3 -3.04 1.16 3.21; H4 -3.05 0.25 4.75; H5 -3.21 -0.61 3.19; C6 -1.23 0.09 3.64; C7 -0.48 -1.14 3.65; H8 -0.91 -2.14 3.61; C9 0.92 -0.83 3.68; H10 1.73 -1.55 3.65; C11 1.06 0.59 3.68; H12 2.00 1.14 3.66; C13 -0.26 1.17 3.65; H14 -0.49 2.23 3.63; Ir(s) -1.35 1.37 0.05; Ir(s) -1.35 -1.38 0.05; Ir(s) 1.39 1.37 0.05; Ir(s) 1.39 -1.38 0.05"}, "run_times": ["a search for a fragment's poses with the learned potential PET-MAD (94 atoms): 675 s on 16 vCPUs (Intel Xeon).", "relaxations with a learned potential, and not DFT (94 atoms): 28 s on one shared H100.", "rev-vdW-DF2 relaxation of a slab, 5 runs (80 to 94 atoms): 58 to 600 s each on 16 vCPUs (AMD EPYC, Intel Xeon).", "rev-vdW-DF2 single point on a slab, with a search for lower electronic states, 3 runs (80 to 94 atoms): 29 to 641 s each on 16 vCPUs (AMD EPYC).", "r²SCAN+rVV10 single point on a slab, with a search for lower electronic states, 2 runs (80 to 94 atoms): 193 to 539 s each on 16 vCPUs (AMD EPYC, Intel Xeon).", "optB88-vdW single point on a slab, with a search for lower electronic states, 2 runs (80 to 94 atoms): 49 to 260 s each on 16 vCPUs (AMD EPYC, Intel Xeon).", "RPBE single point on a slab, with a search for lower electronic states, 2 runs (80 to 94 atoms): 50 to 56 s each on 16 vCPUs (AMD EPYC).", "rev-vdW-DF2 force constants of an adsorbate by finite differences in the DFT code, 3 runs (94 atoms): 877 to 1,425 s each on 16 vCPUs (AMD EPYC, Intel Xeon)."]}